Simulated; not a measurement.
{"formula": "C16H8Cl2N6NiO4", "space_group": "P-1", "property": "band gap", "method": {"name": "HSE06, without phonons or spin–orbit coupling", "program": "dft", "known_error": "In our tests on 44 magnetic insulators of 3d metals, HSE06 missed the measured gap, mostly an edge of absorption, by 0.7 eV on average, and was usually too wide."}, "notes": ["The least direct gap is taken within one spin.", "Coordinates of k are in the reciprocal axes of the conventional cell.", "The remaining notes are on the crystal's structure and ground state.", "r²SCAN+rVV10 can choose the wrong magnetic order, or give one to a crystal that really has none."], "caution": "The crystal's structure or ground state is in some doubt; see the notes after the results.", "values": {"band_gap_eV": 1.8, "gap_type": "indirect", "valence_top_at": "Γ", "conduction_bottom_at": "zone-boundary point k = (0, 0.5, 0)", "least_direct_gap_eV": 1.84, "least_direct_gap_at": "zone-boundary point k = (0, 0.5, 0)"}, "structure": {"cell": {"a": 3.531, "b": 6.153, "c": 17.35, "alpha": 90.42, "beta": 98.35, "gamma": 91.9}, "sites": [["Ni", "1a", 0, 0, 0], ["C", "2i", -0.016, 0.0361, 0.8266], ["C", "2i", 0.0622, 0.9474, 0.5765], ["C", "2i", 0.0952, 0.9365, 0.6625], ["C", "2i", 0.093, 0.8543, 0.4471], ["C", "2i", 0.0944, 0.8213, 0.236], ["C", "2i", 0.1607, 0.7937, 0.5246], ["C", "2i", 0.1775, 0.7363, 0.3771], ["C", "2i", 0.212, 0.6306, 0.2045], ["O", "2i", 0.2288, 0.7955, 0.705], ["O", "2i", 0.331, 0.5642, 0.3737], ["N", "2i", 0.0586, 0.8688, 0.3134], ["N", "2i", 0.0784, 0.8669, 0.1082], ["N", "2i", 0.1968, 0.6673, 0.1278], ["H", "2i", 0.0871, 0.874, 0.8277], ["H", "2i", 0.2857, 0.6414, 0.5441], ["H", "2i", 0.2742, 0.5659, 0.0865], ["H", "2i", 0.3054, 0.4796, 0.2307], ["Cl", "2i", 0.5423, 0.2475, 0.0401]], "relaxed_in": "r²SCAN+rVV10", "starting_structure": "a measured one from the Crystallography Open Database"}, "ground_state": {"method": "r²SCAN+rVV10", "program": "dft", "energy_above_hull_meV_per_atom": 230, "band_gap_eV": 0.9, "magnetic_order": "ferromagnetic", "kind_of_order_is_decided_in_this_method": false}, "notes_on_the_results": {"notes": ["Both edges belong to the minority spin.", "The remaining notes are on the crystal's structure and ground state.", "The crystal's relaxation moved far from the starting structure.", "Its volume ends 6% smaller than in the measured structure from which it began. The calculation leaves out thermal and zero-point expansion.", "The magnetic order is undecided, since the lowest states are too close to rank with confidence."]}, "run_times": {"this_property": ["HSE06 single point with band energies (37 atoms, 18 k-points, bands at 7 k-points, spin-polarised): 76 s on 16 vCPUs (AMD EPYC)."]}}